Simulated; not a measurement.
{"formula": "Ba3YIrO6", "space_group": "R-3c", "property": "relaxed structure and formation energy", "method": {"name": "r²SCAN", "program": "dft", "known_error": "On oxides and halides in our tests, it missed measured formation enthalpies by 0.07 eV per atom and volumes by 1% on average. Its competing phases and elements may have used any of our builds. Put on one zero, their energies agreed within 0.13 meV per atom in nine of ten, but about one magnetic run in fifty ended in another state."}, "notes": ["A learned potential took the relaxation's first steps, and DFT finished it. No distortion of lower symmetry was looked for, except any that an order of spins or orbitals brings, so the crystal may be unstable against one.", "The values with spin–orbit coupling rest on a further run, with no atom moved. All the others leave it out.", "The hull is built from a list of measured and predicted phases of these elements, in the same method. Most of those were relaxed by a learned potential and then loosely by DFT, which in a few left the potential's cell as it was.", "In our tests the cohesive energies of 22 transition metals missed by 0.4 eV per atom on average, and a compound carries its elements' errors in proportion.", "The formation energy is relative to bcc Ba, hcp Y (ferromagnetic in r²SCAN, unlike the real metal; the moments lower that metal by about 40 meV per Y atom), fcc Ir and O₂ molecules.", "Our list of phases has no other structure of this formula, so none was compared.", "In our tests on compounds of Rh, Ir, Pd, Pt or Au with oxygen or a halogen, the gap in r²SCAN was typically 30 to 50% narrower than HSE06's, which may itself be too wide.", "With spin–orbit coupling a gap in r²SCAN is usually too narrow, so it needn't be nearer the real one than the gap without."], "values": {"formation_energy_eV_per_atom": -2.707, "energy_above_hull_meV_per_atom": 0, "cohesive_energy_eV_per_atom": 5.83, "band_gap_eV": 2.42, "gap_is_direct": true, "least_direct_gap_eV": 2.42, "density_g_per_cm3": 7.37, "volume_Å3_per_atom": 16.16, "magnetic_order": "none", "formation_energy_with_spin_orbit_eV_per_atom": -2.711, "band_gap_with_spin_orbit_eV": 2.19, "least_direct_gap_with_spin_orbit_eV": 2.26, "dimensions_of_bonding": 3, "is_polar": false, "nearest_neighbours_Å": {"Ir–O": 2.12, "Y–O": 2.28, "Ba–O": 2.67}, "neighbours": {"Ba": "8 O at 2.67 to 2.86 Å", "Y": "6 O at 2.28 Å [YO₆ trigonal prism]", "Ir": "6 O at 2.12 Å [IrO₆ octahedron, angles 85 to 95°]", "O": "1 Ir at 2.12 Å, 1 Y at 2.28 Å and 4 Ba at 2.67 to 2.86 Å"}, "shortest_distances_of_other_pairs_Å": {"Y–Ir": 2.91, "Ba–Ir": 3.41, "Ba–Y": 3.78, "Ba–Ba": 3.8}, "lowest_mixture_of_other_formulas": [{"formula": "Ba2YIrO6", "space_group": "Fm-3m", "share_of_atoms": 0.545, "formation_energy_eV_per_atom": -2.629, "structure_is_from": "the Materials Project"}, {"formula": "BaO", "space_group": "Fm-3m", "share_of_atoms": 0.291, "formation_energy_eV_per_atom": -2.759, "structure_is_from": "the Materials Project"}, {"formula": "BaY2O4", "space_group": "Pnma", "share_of_atoms": 0.127, "formation_energy_eV_per_atom": -3.585, "structure_is_from": "the Materials Project"}, {"formula": "Ir", "share_of_atoms": 0.036}], "energy_above_that_mixture_meV_per_atom": -13}, "structure": {"cell": {"a": 10.286, "c": 11.64}, "sites": [["Ba", "18e", 0.3675, 0, 0.25], ["Y", "6a", 0, 0, 0.25], ["Ir", "6b", 0, 0, 0], ["O", "36f", 0.0184, 0.1684, 0.3857]], "relaxed_in": "r²SCAN", "before_relaxation": {"source": "a guess, made by putting other elements into another crystal's structure, and relaxing or resizing it with learned potentials", "space_group": "R-3c", "cell": {"a": 10.284, "c": 11.631}, "sites": [["Ba", "18e", 0.3678, 0, 0.25], ["Y", "6a", 0, 0, 0.25], ["Ir", "6b", 0, 0, 0], ["O", "36f", 0.0183, 0.1688, 0.3849]]}}, "notes_on_the_results": {"notes": ["Through its 8 O, Ba shares faces with 4 Ba and 2 Ir, edges with 4 Ba and 3 Y, and corners with 4 Ba, 2 Y and 2 Ir. Through its 6 O, Y shares faces with 2 Ir, edges with 9 Ba, and corners with 6 Ba. Through its 6 O, Ir shares faces with 6 Ba and 2 Y, and corners with 6 Ba.", "The relaxed crystal is itself among the listed phases, one built by analogy with a form of NaBa₃IrO₆.", "No moments survive from a start with parallel spins.", "The band gap is direct, at Γ. The valence bands are as high at the zone-boundary point k = (0.5, 0.5, 0), to within 0.01 eV. Here k is in the reciprocal axes of the conventional cell."]}, "run_times": {"relaxation_and_ground_state": ["The learned potential PET-MAD, first guess at the structure, which DFT may not use (22 atoms): 11 s on 4 vCPUs (AMD EPYC).", "r²SCAN single point, 3 runs (22 atoms): from 7 s (3×3×3 k-mesh) to 17 s (112 k-points) on 4 vCPUs (AMD EPYC), summing to 38 s.", "r²SCAN relaxation (22 atoms, 32 k-points, 5 steps): 10 s on 16 vCPUs (AMD EPYC).", "r²SCAN single point with band energies, 3 runs (22 atoms, 32 k-points): from 8 s (bands at 29 k-points) to 14 s (bands at 42 k-points) on 16 vCPUs (AMD EPYC), summing to 31 s.", "r²SCAN single point with band energies (22 atoms, 32 k-points, bands at 15 k-points): 17 s on 4 vCPUs (AMD EPYC).", "r²SCAN+SOC single point with band energies, 2 runs (22 atoms, 3×3×3 k-mesh): 16 s (bands at 10 k-points) and 17 s (with a search for the band edges over many further k-points) on 16 vCPUs (AMD EPYC).", "Together these used 24 vCPU-minutes."]}}